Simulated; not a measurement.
{"formula": "Rb3VCl7", "space_group": "P4/mbm", "property": "band gap", "method": {"name": "HSE06, without phonons or spin–orbit coupling", "program": "dft", "known_error": "In our tests on 44 magnetic insulators of 3d metals, HSE06 missed the measured gap, mostly an edge of absorption, by 0.7 eV on average, and was usually too wide."}, "notes": ["The least direct gap is taken within one spin.", "HSE06 can hold up moments and open a false gap in a compound that is really a metal, as many with one d electron or a mixed valence are.", "The remaining notes are on the crystal's structure and ground state.", "r²SCAN+U+rVV10 can choose the wrong magnetic order, or give one to a crystal that really has none.", "A U can give moments to a compound with one d electron that really has none, as it does the metal SrVO₃, and VO₂, whose ions really pair."], "caution": "The crystal's structure or ground state is in some doubt; see the notes after the results.", "values": {"band_gap_eV": 1.99, "gap_type": "indirect, but nearly direct", "valence_top_at": "Z", "conduction_bottom_at": "Γ", "least_direct_gap_eV": 2.01, "least_direct_gap_at": "Γ", "sizes_of_the_largest_moments_within_atomic_spheres_μB": {"V": 0.94}}, "structure": {"cell": {"a": 9.641, "c": 6.779}, "sites": [["Rb", "2a", 0, 0, 0], ["Rb", "4h", 0.1773, 0.6773, 0.5], ["V", "2d", 0, 0.5, 0], ["Cl", "2b", 0, 0, 0.5], ["Cl", "4g", 0.17, 0.67, 0], ["Cl", "8k", 0.3811, 0.8811, 0.2411]], "relaxed_in": "r²SCAN+U+rVV10 (U = 1 eV on V)", "starting_structure": "a calculated one from the Alexandria database"}, "ground_state": {"method": "r²SCAN+U+rVV10", "program": "dft", "energy_above_hull_meV_per_atom": 42, "band_gap_eV": 0.89, "magnetic_order": "ferromagnetic", "kind_of_order_is_decided_in_this_method": false}, "notes_on_the_results": {"notes": ["Both edges belong to the majority spin.", "The remaining notes are on the crystal's structure and ground state.", "The magnetic order is undecided, since the lowest states are too close to rank with confidence.", "The gap depends on the order: in r²SCAN+U+rVV10 and on the same k-points, another state, with opposed spins and no net moment, has a gap that is 0.10 eV wider."]}, "run_times": {"this_property": ["HSE06 single point with band energies (22 atoms, 3×3×3 k-mesh, bands at 5 k-points, spin-polarised): 98 s on 16 vCPUs (Intel Xeon)."]}}